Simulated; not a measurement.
{"formula": "ZnWO4", "space_group": "P2_1/c", "property": "Bader charges", "method": {"name": "r²SCAN, with Bader's analysis of the density", "program": "our DFT code", "known_error": "In our tests on over 100 crystals, our DFT code's and VASP's mean charges of an element differed by 0.01 e in the median, and by about 0.3 e at most, in perchlorates, where our DFT code's match a calculation with all the electrons."}, "notes": ["A Bader charge is not an oxidation state: in a salt it's usually smaller, and in an alloy it also counts how the atoms share the space.", "Our own script averages the atoms' charges, and gives any maximum of the density on a bond between two like atoms of a non-metal or metalloid to those atoms.", "The values leave out spin–orbit coupling."], "caution": "The crystal's structure or ground state is in some doubt; see the notes after the results.", "values": {"mean_charges_e": {"Zn": 1.44, "W": 3.17, "O": -1.15}, "mean_basin_volumes_Å3": {"Zn": 9.0, "W": 8.6, "O": 12.3}}, "structure": {"cell": {"a": 5.543, "b": 4.673, "c": 5.565, "beta": 112.39}, "sites": [["Zn", "2a", 0, 0, 0], ["W", "2d", 0.5, 0, 0.5], ["O", "4e", 0.1815, 0.1894, 0.3835], ["O", "4e", 0.3667, 0.7208, 0.6833]], "relaxed_in": "r²SCAN", "starting_structure": "a calculated one from the Alexandria database"}, "ground_state": {"method": "r²SCAN", "program": "our DFT code", "energy_above_hull_meV_per_atom": 105, "magnetic_order": "none"}, "notes_on_the_results": {"notes": ["The remaining notes are on the crystal's structure and ground state.", "The crystal lies 105 meV per atom above another structure of this formula, a measured one (COD 1520641) in space group P2/c.", "At its size, the gap in r²SCAN is typically 20 to 40% too narrow, by our tests, and can be under half the real one."]}, "run_times": {"this_property": ["Our DFT code, r²SCAN single point with Bader charges (12 atoms, 256 k-points): 23 s on 4 vCPUs (AMD EPYC)."]}}